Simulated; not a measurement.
{"formula": "SrSi2", "space_group": "I4_1/amd", "property": "plasma frequency and Fermi velocity", "method": {"name": "r²SCAN", "program": "The DFT code and BoltzTraP2 26.3.1", "known_error": "In our tests on 28 metals, its plasma frequencies missed the measured ones by 13% in the median and were mostly too high, most of all in the magnets Fe and FeSn, at 1.7 and 2.6 times the measured."}, "notes": ["BoltzTraP2 interpolated the bands from 330 irreducible k-points. The sums over the Fermi surface are at 300 K, without spin–orbit coupling. The plasma frequency is Drude's, unscreened. All electrons are taken to have one mean free path λ, which isn't calculated. Correlations that make electrons heavier are left out.", "The remaining notes are on the crystal's structure and ground state.", "The measured crystal that matches it was made under high pressure, and may be only metastable at normal pressure.", "A real form can lie above another if it is made at high pressure or temperature. DFT can also misrank two forms, as r²SCAN puts rutile above anatase, and hcp Co above bcc."], "caution": "The crystal's structure or ground state is in some doubt; see the notes after the results.", "values": {"plasma_frequency_eV": 3.6, "rms_fermi_velocity_1e5_m_per_s": 6.45, "resistivity_times_mean_free_path_1e-16_ohm_m2": 25.3, "lowest_plasma_frequency_eV": 2.93, "highest_plasma_frequency_eV": 3.9, "resistivity_times_mean_free_path_along_best_axis_1e-16_ohm_m2": 22.1, "resistivity_times_mean_free_path_along_worst_axis_1e-16_ohm_m2": 35.1}, "structure": {"origin_choice": 2, "cell": {"a": 4.446, "c": 13.826}, "sites": [["Sr", "4a", 0, 0.75, 0.125], ["Si", "8e", 0, 0.25, 0.291]], "relaxed_in": "r²SCAN", "starting_structure": "a measured one from the Crystallography Open Database"}, "ground_state": {"method": "r²SCAN", "program": "dft", "energy_above_hull_meV_per_atom": 11, "magnetic_order": "none"}, "notes_on_the_results": {"notes": ["The plasma frequency is 3.90 eV in the ab plane and 2.93 along c, with a root mean square of 3.60.", "The resistivity times λ is 22.1 × 10⁻¹⁶ Ω m² in the ab plane and 35.1 along c, with a harmonic mean of 25.3.", "The remaining notes are on the crystal's structure and ground state.", "The crystal lies 11 meV per atom above another structure of this formula, a measured one (COD 1542132) in space group P4_132."]}, "run_times": {"this_property": ["r²SCAN single point with band energies, 2 runs (6 atoms, 400 k-points): 12 s (bands at 60 k-points) and 14 s (bands at 161 k-points) on 4 vCPUs (AMD EPYC).", "r²SCAN single point with band energies, 3 runs (6 atoms, 400 k-points): from 5 s (bands at 320 k-points) to 8 s (bands at 330 k-points) on 16 vCPUs (AMD EPYC), summing to 19 s.", "BoltzTraP2, band interpolation and Boltzmann transport, 3 runs (6 atoms, 4 bands): from 5 s (60 irreducible k-points) to 6 s (330 irreducible k-points) on 4 vCPUs (AMD EPYC), summing to 17 s.", "Together these used 7.9 vCPU-minutes."]}}